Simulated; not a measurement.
{"series": "Permittivity and gap: Ruddlesden–Popper Sr₄Ti₃O₁₀ with 1 La for Sr and 1 M for Ti in 2 formula units, in the lowest arrangement found, stress-free", "what_changes": "M", "about": "These values are gathered from the members' own records, and the series may have further members that aren't given here. A pair of members is compared in the methods that have both. The methods disagree on it if two put it in opposite orders, each by more than any stated margin, and it's otherwise too close to tell if one is within that margin. Signs are counted likewise. A percentage is null where the mean size is within the margin. Agreement between methods doesn't show that they're right.", "quantities": [{"quantity": "1000 over the mean static permittivity", "methods_and_checks": ["DFT in VASP at 0 K, in small ordered cells, from structures that the learned potential PET-MAD proposed. Each functional has its own relaxations. A ferroelectric cell's permittivity is that of one frozen domain. So a dopant or strain that makes it more polar can lower it here, and yet raise it at room temperature, by bringing the Curie point nearer. No such permittivity has a check against measurements. Of the checks against measurements that bear on such cells, r²SCAN+rVV10 passed 2 and missed 3, as the members' records say. It missed the check of changes with doping and alloying. A doped cell is one arrangement in one shape of cell, either of which can decide the sign of a change."], "agreement": {"margin": 0.4, "all methods": {"on_each_pair's_order": {"agree": 0, "disagree": 0, "too_close_to_tell": 1}}, "LDA against r²SCAN+rVV10": {"on_each_pair's_order": {"agree": 0, "disagree": 0, "too_close_to_tell": 1}, "mean_difference": 2.3, "mean_absolute_difference_as_percent_of_the_mean_size": 21.0}}}, {"quantity": "the permittivity between fields of ±1 MV/cm along the most polarisable axis", "methods_and_checks": ["DFT in VASP at 0 K, in small ordered cells, from structures that the learned potential PET-MAD proposed. Each functional has its own relaxations. Of the checks against measurements that bear on such cells, r²SCAN+rVV10 passed none and missed 1, as the members' records say. A doped cell is one arrangement in one shape of cell, either of which can decide the sign of a change."], "agreement": {"margin": 2.9, "all methods": {"on_each_pair's_order": {"agree": 0, "disagree": 1}}, "LDA against r²SCAN+rVV10": {"on_each_pair's_order": {"agree": 0, "disagree": 1}, "mean_difference": -11.2, "mean_absolute_difference_as_percent_of_the_mean_size": 10.6}}}, {"quantity": "the gap, in eV", "methods_and_checks": ["DFT in VASP at 0 K, in small ordered cells, from structures that the learned potential PET-MAD proposed. Each functional has its own relaxations, but for the hybrids and any G₀W₀, which are on the r²SCAN+rVV10 structures. Of the checks against measurements that bear on such cells, HSE06 passed 1 and missed none, as the members' records say. A doped cell is one arrangement in one shape of cell, either of which can decide the sign of a change."], "agreement": {"margin": 0.02, "all methods": {"on_each_pair's_order": {"agree": 1, "disagree": 0}}, "LDA against r²SCAN+rVV10": {"on_each_pair's_order": {"agree": 1, "disagree": 0}, "mean_difference": -0.43, "mean_absolute_difference_as_percent_of_the_mean_size": 18.6}, "HSE06 against r²SCAN+rVV10": {"on_each_pair's_order": {"agree": 1, "disagree": 0}, "mean_difference": 1.13, "mean_absolute_difference_as_percent_of_the_mean_size": 48.7}, "dielectric-dependent hybrid against r²SCAN+rVV10": {"on_each_pair's_order": {"agree": 1, "disagree": 0}, "mean_difference": 1.27, "mean_absolute_difference_as_percent_of_the_mean_size": 54.8}}}]}